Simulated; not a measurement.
{"formula": "K2Cu3Ge5O14", "space_group": "P-1", "property": "band gap", "method": {"name": "HSE06, without phonons or spin–orbit coupling", "program": "dft", "known_error": "In our tests on nine magnetic oxides of copper, HSE06's gap was always wider than the measured one, by 1.4 eV on average."}, "notes": ["Whether the gap is direct is judged in the zone of the magnetic cell, which is twice as large as the crystal's primitive cell and folds its bands.", "Excitations within a partly filled d shell can absorb light far below this gap.", "The remaining notes are on the crystal's structure and ground state.", "r²SCAN can choose the wrong magnetic order, or give one to a crystal that really has none."], "structure": {"cell": {"a": 6.236, "b": 7.182, "c": 7.867, "alpha": 81.12, "beta": 71.03, "gamma": 79.64}, "sites": [["K", "2i", 0.2718, 0.5161, 0.8418], ["Cu", "1a", 0, 0, 0], ["Cu", "2i", 0.3417, 0.0282, 0.6735], ["Ge", "1d", 0.5, 0, 0], ["Ge", "2i", 0.174, 0.7289, 0.3027], ["Ge", "2i", 0.2105, 0.2622, 0.3141], ["O", "2i", 0.055, 0.1855, 0.7819], ["O", "2i", 0.0797, 0.7189, 0.5433], ["O", "2i", 0.2291, 0.1739, 0.1154], ["O", "2i", 0.2698, 0.4972, 0.2338], ["O", "2i", 0.3167, 0.8946, 0.9076], ["O", "2i", 0.3974, 0.1576, 0.4352], ["O", "2i", 0.4282, 0.8272, 0.2182]], "relaxed_in": "r²SCAN", "starting_structure": "a calculated one from the Materials Project"}, "values": {"band_gap_eV": 3.75, "gap_type": "direct", "least_direct_gap_eV": 3.75, "sizes_of_the_largest_moments_within_atomic_spheres_μB": {"Cu": 0.75, "O": 0.14}}, "ground_state": {"method": "r²SCAN", "program": "dft", "energy_above_hull_meV_per_atom": 27, "band_gap_eV": 1.63, "magnetic_order": "antiferromagnetic"}, "run_times": {"this_property": ["HSE06 single point with band energies (48 atoms, 12 k-points, bands at 6 k-points, spin-polarised): 1.9 min on 32 vCPUs (AMD EPYC)."]}}